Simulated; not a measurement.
{"formula": "Ga2PaCl8", "space_group": "C2/m", "property": "relaxed structure and formation energy", "method": {"name": "r²SCAN+rVV10", "program": "dft", "known_error": "On compounds of Pa to Cm in our tests, with or without rVV10, it missed over 50 measured formation enthalpies by 0.07 to 0.08 eV per atom and 147 volumes by 2.2% on average. Its competing phases and elements may have used any of our builds. Put on one zero, their energies agreed within 0.13 meV per atom in nine of ten, but about one magnetic run in fifty ended in another state."}, "notes": ["The values with spin–orbit coupling rest on a further run, with no atom moved and the spins started along c. All the others leave it out. With Pa to Cm we haven't tested the coupling's effect on the formation energy against measurement, and it can differ much between functionals and between programs.", "The hull is built from a list of measured and predicted phases of these elements, in the same method. Most of those were relaxed by a learned potential and then loosely by DFT, which in a few left the potential's cell as it was.", "In our tests the cohesive energies of Th to Cm missed by up to 1 eV per atom.", "A label such as Cl1 counts that element's sites, in the structure's order.", "Our list of phases has no other structure of this formula, so none was compared.", "Few compounds of Pa have been made, so a missing competing phase is likelier than usual.", "A partly filled 5f shell has several states in r²SCAN, and a calculation can end in one that is up to 0.1 eV per atom above the lowest, with another gap and another ranking of the magnetic orders.", "The moments on protactinium are the spins alone, without the orbital moment, which opposes the spin and is usually as large or larger. The real moments on protactinium, and their order, may be quite different, or they may vanish.", "Protactinium has no stable isotope, so this crystal is radioactive.", "With spin–orbit coupling a gap in r²SCAN+rVV10 is usually too narrow, so it needn't be nearer the real one than the gap without.", "r²SCAN+rVV10 can choose the wrong magnetic order, or give one to a crystal that really has none."], "caution": "Some of these results are doubtful; see the notes after them.", "values": {"formation_energy_eV_per_atom": -1.683, "energy_above_hull_meV_per_atom": 46, "cohesive_energy_eV_per_atom": 3.81, "band_gap_eV": 1.08, "gap_is_direct": true, "least_direct_gap_eV": 1.08, "density_g_per_cm3": 3.57, "volume_Å3_per_atom": 27.67, "magnetic_order": "ferromagnetic", "kind_of_order_is_decided_in_this_method": false, "net_moment_μB_per_formula_unit": 1.0, "formation_energy_with_spin_orbit_eV_per_atom": -1.681, "band_gap_with_spin_orbit_eV": 0.95, "dimensions_of_bonding": 1, "is_polar": false, "nearest_neighbours_Å": {"Ga–Cl": 2.15, "Pa–Cl": 2.56}, "neighbours": {"Ga": "3 Cl (1 at 2.15 and 2 at 2.33 Å) and 1 Ga at 2.41 Å [GaCl₃, with angles of 93 and 106°]", "Pa": "6 Cl (2 at 2.56 and 4 at 2.74 Å) [PaCl₆ octahedron, angles 76 to 104°]", "Cl1": "1 Pa at 2.56 Å", "Cl2": "1 Ga at 2.15 Å", "Cl3": "1 Ga at 2.33 Å and 1 Pa at 2.74 Å"}, "shortest_distances_of_other_pairs_Å": {"Ga–Pa": 3.75}, "lowest_mixture_of_other_formulas": [{"formula": "GaCl2", "space_group": "C2/m", "share_of_atoms": 0.545, "formation_energy_eV_per_atom": -1.258, "structure_is_by_analogy": true}, {"formula": "PaCl4", "space_group": "I4_1/amd", "share_of_atoms": 0.455, "formation_energy_eV_per_atom": -2.295, "structure_is_from": "the Materials Project"}], "energy_above_that_mixture_meV_per_atom": 46}, "structure": {"cell": {"a": 9.221, "b": 7.212, "c": 9.222, "beta": 97.03}, "sites": [["Ga", "4i", 0.0823, 0, 0.4083], ["Pa", "2a", 0, 0, 0], ["Cl", "4i", 0.2778, 0, 1.0026], ["Cl", "4i", 0.316, 0, 0.458], ["Cl", "8j", 0.0285, 0.2338, 0.2363]], "relaxed_in": "r²SCAN+rVV10", "before_relaxation": {"source": "a calculated one from the Alexandria database", "space_group": "C2/m", "cell": {"a": 9.858, "b": 8.479, "c": 9.122, "beta": 96.15}, "sites": [["Ga", "4i", 0.0826, 0, 0.4093], ["Pa", "2a", 0, 0, 0], ["Cl", "4i", 0.2574, 0, 0.9935], ["Cl", "4i", 0.3012, 0, 0.4603], ["Cl", "8j", 0.0294, 0.2044, 0.2359]]}}, "notes_on_the_results": {"notes": ["DFT reaches this structure both by itself and after a learned potential has taken the relaxation's first steps. No distortion of lower symmetry was looked for, except any that an order of spins or orbitals brings, so the crystal may be unstable against one.", "The lowest orders that were compared lie within 1 meV per magnetic atom of each other, so in this method the crystal would order only below about 10 K, if at all, unless other pairs of spins couple more strongly.", "Through its 3 Cl, Ga shares an edge with 1 Pa. Through its 6 Cl, Pa shares edges with 2 Ga.", "The strongest bonds, judged by their lengths, form chains, and the shortest contact between those is Cl–Cl at 3.39 Å.", "The formation energy is relative to α-Ga, tetragonal Pa and Cl₂ molecules.", "The GaCl₂ in the mixture lies 30 meV per atom below a measured form, which is in space group Pnna (COD 2107309).", "The magnetic order is undecided, since the lowest states are too close to rank with confidence.", "The band gap is direct, at the zone-boundary point k = (0.5, 0.5, 0). Both edges of the gap belong to the majority spin. The valence bands are as high at the zone-boundary point k = (0.5, 0.5, −0.5), to within 0.01 eV. The conduction bands are as low at a point near k = (0.47, 0, 0.05), to within 0.01 eV. r²SCAN puts the filled 5f levels of protactinium too high and the empty ones too low, so the real gap may be much wider than r²SCAN's, as it was by 1.5 to 2 eV in our tests of three dioxides. Here k is in the reciprocal axes of the conventional cell."]}, "run_times": {"relaxation_and_ground_state": ["The learned potential PET-MAD, first guess at the structure, which DFT may not use (11 atoms): 19 s on 4 vCPUs (AMD EPYC).", "r²SCAN+rVV10 single point, 4 runs (11 atoms): from 8 s (32 k-points, light settings) to 32 s (32 k-points, spin-polarised) on 4 vCPUs (Intel Xeon), summing to 86 s.", "r²SCAN+rVV10 single point, 12 runs (spin-polarised, light settings): from 4 s (11 atoms, 75 k-points) to 33 s (22 atoms, 50 k-points) on 16 vCPUs, summing to 2.2 min.", "r²SCAN+rVV10 relaxation, 5 runs (spin-polarised): from 7 s (11 atoms, 128 k-points, 2 steps) to 34 s (11 atoms, 32 k-points, 10 steps) on 16 vCPUs, summing to 92 s.", "r²SCAN+rVV10 single point with band energies, 3 runs (11 atoms, spin-polarised): from 4 s (24 k-points, bands at 17 k-points) to 24 s (128 k-points, bands at 39 k-points) on 16 vCPUs, summing to 37 s.", "r²SCAN+rVV10+SOC single point with band energies, 2 runs (11 atoms, 24 k-points): 8 s (with a search for the band edges over many further k-points) and 20 s (bands at 17 k-points) on 16 vCPUs.", "Together these used 84 vCPU-minutes."]}}